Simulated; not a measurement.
{"formula": "K2Pb(BO3)2", "space_group": "R-3m", "property": "effective masses", "method": {"name": "r²SCAN without spin–orbit coupling or phonons, as the bare bands' conductivity masses, averaged over each edge's carriers at 300 K", "program": "The DFT code and BoltzTraP2 26.3.1"}, "notes": ["A carrier's mass is the harmonic mean over directions.", "The distance to the next band is the least at one k-point, among the states within 0.1 eV of the edge.", "Spin–orbit coupling on its heavy atoms can change the masses markedly."], "caution": "Some of these results are doubtful; see the notes after them.", "values": {"electron_mass_mₑ": 0.38, "electron_masses_by_direction_mₑ": {"in the ab plane": 0.3, "along c": 0.81}, "electron_density_of_states_mass_mₑ": 0.41, "effective_density_of_conduction_states_at_300_K_per_cm3": 6.6e+18, "conduction_bottom_at": "Γ", "distance_to_the_next_conduction_band_eV": 4.36, "hole_mass_mₑ": 1.7, "hole_masses_by_direction_mₑ": {"in the ab plane": 1.1, "along c": 28}, "hole_density_of_states_mass_mₑ": 2.6, "effective_density_of_valence_states_at_300_K_per_cm3": 1.1e+20, "valence_top_at": "Γ", "distance_to_the_next_valence_band_eV": 0.16}, "structure": {"cell": {"a": 5.296, "c": 17.942}, "sites": [["K", "6c", 0, 0, 0.2064], ["Pb", "3a", 0, 0, 0], ["B", "6c", 0, 0, 0.4039], ["O", "18h", 0.1502, 0.8498, 0.5918]], "relaxed_in": "r²SCAN", "starting_structure": "a calculated one, made by putting other elements into a structure from the Materials Project or the Crystallography Open Database and relaxing it with the learned potential PET-OMat"}, "ground_state": {"method": "r²SCAN", "program": "dft", "energy_above_hull_meV_per_atom": 35, "magnetic_order": "none"}, "notes_on_the_results": {"notes": ["The gap of these bands, 0.93 eV, is well under HSE06's with spin–orbit coupling, 2.09, so their edges may be other states than the real ones, or have other shapes.", "The remaining notes are on the crystal's structure and ground state.", "At its size, the gap in r²SCAN is typically 20 to 40% too narrow, by our tests, and can be under half the real one."], "on_the_method": {"known_error": "These bands' gap is far from HSE06's, which our tests don't cover, and a light band's mass can then be off by a factor of two or more."}}, "run_times": {"this_property": ["r²SCAN single point with band energies, 4 runs (11 atoms, 196 k-points): from 15 s (bands at 34 k-points) to 27 s (bands at 88 k-points) on 4 vCPUs (Intel Xeon), summing to 81 s.", "r²SCAN single point with band energies, 2 runs (11 atoms, 196 k-points, bands at 320 k-points): 8 to 10 s each on 16 vCPUs (Intel Xeon).", "BoltzTraP2, band interpolation and Boltzmann transport (11 atoms, 3 bands, 250 irreducible k-points): 15 s on 4 vCPUs (AMD EPYC).", "Together these used 11 vCPU-minutes."]}}